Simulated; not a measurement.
{"formula": "Ga12Al6Ge", "space_group": "R-3", "property": "optical response and colour of a metal", "method": {"name": "r²SCAN", "program": "dft", "known_error": "In our tests on 21 metals, its reflectance near 633 nm missed the measured one by 4 percentage points in the median, but by 19 to 28 in copper, TiN and AuAl₂, and in an earlier test by 38 in VN."}, "notes": ["The spectrum is that of independent particles, without local fields or spin–orbit coupling. The free electrons' damping isn't calculated, but taken as 0.1 eV. The transitions between bands are smeared by 0.1 eV, and their lifetimes, which would smooth peaks and dips, are left out.", "A reflectance is a flat surface's at normal incidence, and the colour is that of its mirror reflection in daylight. They and ε are means over polarisations. The film is free-standing and has that mean ε, and the sunlight is AM1.5G. The sphere is far smaller than the wavelength, and a value for a range is a mean over photon energy. The dip is the lowest clear local minimum from 390 to 750 nm, and its place is only rough.", "The lowest plasmon is taken as the first energy at which ε₁ rises through zero with an ε₂ under 2, or under 5 if that zero is sharp. The strongest peak of energy loss can lie far higher. Over 8 eV ε₁ often grazes zero, so the plasmon can be many eV wide, and another zero could have counted. Its energy hasn't been tested against measurement."], "structure": {"cell": {"a": 10.802, "c": 10.605}, "sites": [["Ga", "18f", 0.0499, 0.2588, 0.9298], ["Ga", "18f", 0.0549, 0.2558, 0.4404], ["Al", "18f", 0.0336, 0.1676, 0.6946], ["Ge", "3a", 0, 0, 0]], "relaxed_in": "r²SCAN", "starting_structure": "a calculated one from the Alexandria database"}, "values": {"unscreened_plasma_energy_of_free_electrons_eV": 6.43, "polarisation_of_plasmon_and_onset": "none, as they are those of the mean ε", "lowest_plasmon_eV": 14.2, "interband_onset_eV": null, "reflectance_percent": {"450 nm": 77, "550 nm": 81, "633 nm": 83, "650 nm": 83}, "permittivity_at_633_nm": {"ε1": -34, "ε2": 25}, "dip_in_reflectance": {"wavelength_nm": 460, "reflectance_percent": 77}, "interband_ε2": {"0.5 eV": 232, "0.75 eV": 126, "1 eV": 82, "1.25 eV": 58, "1.5 eV": 42, "2 eV": 24, "3 eV": 14, "5 eV": 2.7}, "plasmonic_quality_−ε1/ε2_at_633_nm": 1.4, "colour_CIELAB": {"L*": 92, "a*": 1, "b*": 2, "C*": 2}, "sunlight_absorbed_by_an_opaque_piece_percent": 16, "daylight_through_a_10_nm_film_percent": 13, "width_of_hyperbolic_range_eV": 0.0, "absorption_of_a_small_sphere_in_water_um2_per_um3": {"400 to 700 nm": 6.5, "700 to 1350 nm": 1.4}, "mean_interband_ε2_from_800_to_2500_nm": 96}, "ground_state": {"method": "r²SCAN", "program": "dft", "energy_above_hull_meV_per_atom": 122, "magnetic_order": "none"}, "notes_on_the_results": {"notes": ["The free electrons' plasma energy is 6.43 eV (6.4 across c and 6.5 along c). With the transitions between bands, the lowest plasmon lies at 14.20 eV, where the mean ε₁ rises through zero and ε₂, with the free electrons' part, is 0.10.", "The mean ε₂ of the transitions between bands is already over 1 at 0.3 eV, the lowest energy that is looked at, so no onset is given. A clear window, in which it stays under 1 just above the plasmon, is looked for only where the plasmon lies under 5 eV.", "At 633 nm, depending on the polarisation, it reflects 82% across c and 84% along c, a contrast of 2 points.", "The absorption of a small sphere of it in water has no strong, clear peak between 0.5 and 5 eV, but rises to 48 μm² per μm³ by 5 eV. The sphere's plasmon needs ε₁ near −3.5 and a small ε₂."]}, "run_times": {"this_property": ["r²SCAN single point with independent-particle optics (19 atoms, 160 k-points, 201 bands, k·p interpolation between the k-points): 1.7 min on 16 vCPUs (Intel Xeon)."]}}